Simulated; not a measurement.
{"formula": "Mg3ZnO4", "space_group": "Pm-3m", "property": "Raman spectrum", "method": {"name": "harmonic modes at Γ, from force constants and Born charges by perturbation theory in r²SCAN", "program": "The DFT code, with our own scripts for the modes and their symmetries", "known_error": "In our tests on 40 insulators, half of 110 measured Raman lines were met within 1.4%, and nine in ten within 7%."}, "notes": ["The remaining notes are on the crystal's structure and ground state.", "The gap in r²SCAN is typically 20 to 30% too narrow, by our tests."], "structure": {"cell": {"a": 4.223}, "sites": [["Mg", "3c", 0, 0.5, 0.5], ["Zn", "1a", 0, 0, 0], ["O", "1b", 0.5, 0.5, 0.5], ["O", "3d", 0.5, 0, 0]], "relaxed_in": "r²SCAN", "starting_structure": "a calculated one from the Materials Project"}, "values": {"lines_allowed_by_symmetry": 0, "strongest_line_cm-1": null, "strongest_line_percent_of_area": null, "strongest_line_efficiency_1e-9_per_cm_per_sr": 0, "total_efficiency_1e-9_per_cm_per_sr": 0, "lines": [], "optical_modes_by_where_symmetry_allows_them": {"infrared": "5T1u", "neither Raman nor infrared": "2T2u"}, "mean_electronic_permittivity": 3.43}, "ground_state": {"method": "r²SCAN", "program": "dft", "energy_above_hull_meV_per_atom": 22, "magnetic_order": "none"}, "notes_on_the_results": {"notes": ["There is no first-order Raman line. Weaker scattering by pairs of phonons isn't calculated.", "A separate calculation of its harmonic spectrum, by frozen waves, found no imaginary mode at its own wavevectors."]}, "run_times": {"this_property": ["r²SCAN DFPT Γ-point phonons, permittivity and Born charges with their ground state (8 atoms, 128 k-points, further k-points of its own for the field's response): 25 s on 4 vCPUs (Intel Xeon 6975P-C)."]}}